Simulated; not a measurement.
{"formula": "La5ScIn6", "space_group": "Immm", "property": "relaxed structure and formation energy", "method": {"name": "r²SCAN", "program": "dft", "known_error": "On alloys and other crystals with few anions or none in our tests, it missed measured formation enthalpies by 0.05 eV per atom and volumes by 1.5% on average. Its competing phases and elements may have used any of our builds. Put on one zero, their energies agreed within 0.13 meV per atom in nine of ten, but about one magnetic run in fifty ended in another state."}, "notes": ["The hull is built from a list of measured and predicted phases of these elements, in the same method. Most of those were relaxed by a learned potential and then loosely by DFT, which in a few left the potential's cell as it was.", "In our tests the cohesive energies of 22 transition metals missed by 0.4 eV per atom on average, and a compound carries its elements' errors in proportion.", "The states at the Fermi level are averaged over about 0.1 eV.", "A label such as La1 counts that element's sites, in the structure's order.", "The formation energy is relative to double hcp La, hcp Sc (ferromagnetic in r²SCAN, unlike the real metal; the moments lower that metal by about 40 meV per Sc atom) and tetragonal In.", "Our list of phases has no other structure of this formula, so none was compared."], "values": {"formation_energy_eV_per_atom": -0.606, "energy_above_hull_meV_per_atom": 36, "cohesive_energy_eV_per_atom": 3.78, "band_gap_eV": 0.0, "states_at_fermi_level_per_eV_per_atom": 0.49, "unenhanced_sommerfeld_coefficient_mJ_per_K2_per_mol_of_atoms": 1.15, "density_g_per_cm3": 6.73, "volume_Å3_per_atom": 29.35, "magnetic_order": "none", "dimensions_of_bonding": 3, "is_polar": false, "nearest_neighbours_Å": {"Sc–In": 3.12, "La–In": 3.3}, "neighbours": {"La1": "8 In (4 at 3.32 and 4 at 3.54 Å), 4 La at 3.83 Å and 2 Sc at 3.86 Å", "La2": "8 In (4 at 3.30, 2 at 3.41 and 2 at 3.43 Å) and 4 La (2 at 3.79 and 2 at 3.88 Å)", "La3": "8 In (2 at 3.46, 4 at 3.47 and 2 at 3.52 Å) and 6 La (2 at 3.79, 2 at 3.83 and 2 at 3.88 Å)", "Sc": "8 In (4 at 3.12 and 4 at 3.21 Å) and 2 La at 3.86 Å", "In1": "2 Sc at 3.21 Å, 1 In at 3.28 Å and 6 La (2 at 3.43, 2 at 3.46 and 2 at 3.54 Å)", "In2": "1 Sc at 3.12 Å, 7 La at 3.30 to 3.52 Å and 1 In at 3.51 Å"}, "lowest_mixture_of_other_formulas": [{"formula": "LaIn", "space_group": "I4/mmm", "share_of_atoms": 0.833, "formation_energy_eV_per_atom": -0.66, "structure_is_from": "our own calculations"}, {"formula": "ScIn", "space_group": "P4/mmm", "share_of_atoms": 0.167, "formation_energy_eV_per_atom": -0.556, "structure_is_from": "the Materials Project"}], "energy_above_that_mixture_meV_per_atom": 36}, "structure": {"cell": {"a": 5.515, "b": 7.718, "c": 16.55}, "sites": [["La", "2a", 0, 0, 0], ["La", "4i", 0, 0, 0.3177], ["La", "4j", 0.5, 0, 0.1606], ["Sc", "2d", 0.5, 0, 0.5], ["In", "4h", 0, 0.2127, 0.5], ["In", "8l", 0, 0.2723, 0.1554]], "relaxed_in": "r²SCAN", "before_relaxation": {"source": "a calculated one from the Alexandria database", "space_group": "Immm", "cell": {"a": 5.5, "b": 7.739, "c": 16.55}, "sites": [["La", "2a", 0, 0, 0], ["La", "4i", 0, 0, 0.3193], ["La", "4j", 0.5, 0, 0.1619], ["Sc", "2d", 0.5, 0, 0.5], ["In", "4h", 0, 0.2161, 0.5], ["In", "8l", 0, 0.2697, 0.1559]]}}, "notes_on_the_results": {"notes": ["DFT reaches this structure both by itself and after a learned potential has taken the relaxation's first steps. No distortion of lower symmetry was looked for, except any that an order of spins or orbitals brings, so the crystal may be unstable against one.", "No lower state came from starting with parallel or opposed spins. The first, coarse run had moments, which died in the relaxation."]}, "run_times": {"relaxation_and_ground_state": ["The learned potential PET-MAD, first guess at the structure, which DFT may not use (12 atoms): 12 s on 4 vCPUs (AMD EPYC).", "r²SCAN single point, 4 runs (12 atoms): from 16 s (120 k-points, light settings) to 24 s (24 k-points, spin-polarised) on 4 vCPUs (AMD EPYC), summing to 77 s.", "r²SCAN single point, 9 runs: from 11 s (12 atoms, 243 k-points) to 40 s (24 atoms, 64 k-points, spin-polarised, light settings) on 16 vCPUs (AMD EPYC), summing to 3.2 min.", "r²SCAN relaxation, 2 runs (12 atoms, 135 k-points, spin-polarised, 5 steps): 30 to 39 s each on 16 vCPUs (AMD EPYC).", "r²SCAN relaxation (12 atoms, 48 k-points, 3 steps): 23 s on 4 vCPUs (AMD EPYC).", "r²SCAN single point with band energies (12 atoms, 135 k-points, bands at 110 k-points): 16 s on 16 vCPUs (AMD EPYC).", "Together these used 81 vCPU-minutes."]}}